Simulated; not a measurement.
{"formula": "BaHf3N4", "space_group": "P6_3/mmc", "property": "optical response and colour of a metal", "method": {"name": "r²SCAN", "program": "dft", "known_error": "In our tests on 21 metals, its reflectance near 633 nm missed the measured one by 4 percentage points in the median, but by 19 to 28 in copper, TiN and AuAl₂, and in an earlier test by 38 in VN."}, "notes": ["The spectrum is that of independent particles, without local fields or spin–orbit coupling. The free electrons' damping isn't calculated, but taken as 0.1 eV. The transitions between bands are smeared by 0.1 eV, and their lifetimes, which would smooth peaks and dips, are left out.", "A reflectance is a flat surface's at normal incidence, and the colour is that of its mirror reflection in daylight. They and ε are means over polarisations. The film is free-standing and has that mean ε, and the sunlight is AM1.5G. The sphere is far smaller than the wavelength, and a value for a range is a mean over photon energy. The dip is the lowest clear local minimum from 390 to 750 nm, and its place is only rough.", "The lowest plasmon is taken as the first energy at which ε₁ rises through zero with an ε₂ under 2, or under 5 if that zero is sharp. The strongest peak of energy loss can lie far higher."], "values": {"unscreened_plasma_energy_of_free_electrons_eV": 5.08, "least_unscreened_plasma_energy_over_polarisations_eV": 4.28, "polarisation_of_plasmon_and_onset": "across c", "lowest_plasmon_eV": 2.3, "interband_onset_eV": null, "width_of_clear_window_above_plasmon_eV": 0.34, "reflectance_percent": {"450 nm": 12, "550 nm": 30, "633 nm": 70, "650 nm": 72}, "permittivity_at_633_nm": {"ε1": -4.0, "ε2": 2.0}, "dip_in_reflectance": {"wavelength_nm": 500, "reflectance_percent": 6}, "interband_ε2": {"0.5 eV": 17, "0.75 eV": 26, "1 eV": 18, "1.25 eV": 9.2, "1.5 eV": 5.8, "2 eV": 1.6, "3 eV": 2.7, "5 eV": 6.5}, "plasmonic_quality_−ε1/ε2_at_633_nm": 2.0, "colour_CIELAB": {"L*": 66, "a*": 34, "b*": 44, "C*": 56}, "sunlight_absorbed_by_an_opaque_piece_percent": 41, "daylight_through_a_10_nm_film_percent": 84, "width_of_hyperbolic_range_eV": 0.0, "absorption_of_a_small_sphere_in_water_um2_per_um3": {"400 to 700 nm": 33, "700 to 1350 nm": 8.0}, "mean_interband_ε2_from_800_to_2500_nm": 16}, "structure": {"cell": {"a": 3.272, "c": 23.224}, "sites": [["Ba", "2c", "1/3", "2/3", 0.25], ["Hf", "2a", 0, 0, 0], ["Hf", "4f", "1/3", "2/3", 0.6141], ["N", "4e", 0, 0, 0.1605], ["N", "4f", "1/3", "2/3", 0.0554]], "relaxed_in": "r²SCAN", "starting_structure": "a guess, made by putting other elements into a known structure and scaling its cell"}, "ground_state": {"method": "r²SCAN", "program": "dft", "energy_above_hull_meV_per_atom": 64, "magnetic_order": "none"}, "notes_on_the_results": {"notes": ["The free electrons' plasma energy is 5.08 eV (5.4 across c and 4.3 along c). The plasmon is given for light polarised across c, where the crystal conducts best. With the transitions between bands, the lowest plasmon lies at 2.30 eV, where that polarisation's ε₁ rises through zero and ε₂, with the free electrons' part, is 1.1. By axis, the lowest plasmons are: 2.30 eV across c and 2.36 eV (a zero at 0.54 eV is too damped) along c.", "For light polarised across c, the ε₂ of the transitions between bands is already over 1 at 0.3 eV, the lowest energy that is looked at, so no onset is given. But it falls under 1 higher up. Counting only energies below 5 eV, it stays there longest from 2.16 eV, and that stretch ends at 2.64 eV. It stays under 1 from the plasmon up to 2.64 eV, which is a clear window of 0.34 eV.", "At 633 nm, by axis, ε is −4.3 + 1.9i across c and −3.5 + 2.4i along c. Depending on the polarisation, it reflects 73% across c and 62% along c, a contrast of 11 points.", "Between 0.5 and 5 eV, a small sphere of it in water absorbs with its most prominent peak at 2.02 eV, where its cross-section for each volume is 118 μm² per μm³ and ε is −3.4 + 1.6i for the polarisation that absorbs most. The sphere's plasmon needs ε₁ near −3.5 and a small ε₂.", "From 0.55 eV to 0.65 eV, ε₁ is negative for one polarisation and positive for another, and that is the widest of several such stretches. But to count as hyperbolic it has to be larger in size than ε₂ in both, and no such range is 0.05 eV wide. Within that stretch it comes nearest at 0.60 eV, where ε is −83 + 24i across c and 7.0 + 54i along c."]}, "run_times": {"this_property": ["r²SCAN single point with independent-particle optics (16 atoms, 338 k-points, 218 bands, k·p interpolation between the k-points): 4.2 min on 4 vCPUs (Intel Xeon)."]}}